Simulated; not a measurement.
{"formula": "C6H6ClO2PSn", "space_group": "P-1", "property": "spin–orbit splittings at the band edges", "method": {"name": "r²SCAN with spin–orbit coupling", "program": "dft", "known_error": "In our tests on 11 semiconductors with no atom heavier than tellurium, r²SCAN's split-off energies were typically 5% under the measured ones (in Carrier and Wei, arXiv:cond-mat/0403409), while its gaps are usually too narrow, and its spin splittings have had only one test against measurement (Sakano et al., arXiv:1205.3005)."}, "notes": ["The bands, and so the gap, were made self-consistent with spin–orbit coupling, with no atom moved.", "The crystal has an inversion, which with time reversal keeps every level twofold, so no band's spins are split.", "Coordinates of k are in the reciprocal axes of the conventional cell.", "The remaining notes are on the crystal's structure and ground state.", "The gap in r²SCAN+rVV10 is typically 20 to 30% too narrow, by our tests."], "structure": {"cell": {"a": 5.451, "b": 8.597, "c": 9.201, "alpha": 102.98, "beta": 95.19, "gamma": 99.39}, "sites": [["Sn", "2i", 0.2194, 0.3175, 0.078], ["H", "2i", 0.1009, 0.6379, 0.5839], ["H", "2i", 0.0899, -0.0146, 0.3751], ["H", "2i", 0.2019, 0.237, 0.5821], ["H", "2i", 0.2085, 0.8927, 0.7873], ["H", "2i", 0.3285, 0.7182, 0.1994], ["H", "2i", 0.398, 0.5753, 0.3992], ["C", "2i", 0.2683, 0.0671, 0.3855], ["C", "2i", 0.2767, 0.7211, 0.5916], ["C", "2i", 0.3356, 0.8632, 0.7056], ["C", "2i", 0.3296, 0.208, 0.5006], ["C", "2i", 0.4361, 0.0311, 0.2823], ["C", "2i", 0.4434, 0.686, 0.4884], ["P", "2i", 0.3542, 0.851, 0.1326], ["O", "2i", 0.0989, 0.8519, 0.0512], ["O", "2i", 0.4289, 0.1552, 0.9597], ["Cl", "2i", 0.2219, 0.4619, 0.8646]], "relaxed_in": "r²SCAN+rVV10", "starting_structure": "a measured one from the Crystallography Open Database"}, "values": {"r²SCAN_gap_without_the_coupling_eV": 3.86, "r²SCAN_gap_with_the_coupling_eV": 3.86, "valence_top_at": "zone-boundary point k = (0, 0.5, −0.5)", "conduction_bottom_at": "near k = (0.43, −0.6, 0.09)", "valence_spin_splitting_meV": 0, "valence_spin_splitting_coefficient_α_eV_Å": 0, "conduction_spin_splitting_meV": 0, "conduction_spin_splitting_coefficient_α_eV_Å": 0}, "ground_state": {"method": "r²SCAN+rVV10", "program": "dft", "energy_above_hull_meV_per_atom": 126, "magnetic_order": "none"}, "notes_on_the_results": {"notes": ["Without the coupling, neither edge is a threefold level that lies clear of the other bands, so no split-off energy is given.", "The remaining notes are on the crystal's structure and ground state.", "Its volume ends 5% smaller than in the measured structure from which it began. The calculation leaves out thermal and zero-point expansion."]}, "run_times": {"this_property": ["r²SCAN single point, 2 runs (34 atoms): 9 s (30 k-points) and 16 s (96 k-points) on 16 vCPUs (AMD EPYC).", "r²SCAN single point with band energies, 3 runs (34 atoms, 30 k-points): from 11 s (bands at 44 k-points) to 21 s (bands at 100 k-points) on 16 vCPUs (AMD EPYC), summing to 45 s.", "r²SCAN+SOC single point with band energies (34 atoms, 30 k-points, with a search for the band edges over many further k-points): 41 s on 16 vCPUs (AMD EPYC).", "Together these used 30 vCPU-minutes."]}}